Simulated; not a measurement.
{"formula": "InAlCrF6", "space_group": "C2", "property": "surface energy and band edges", "of": {"face": "(1 1 -1)", "terminations": ["half a plane of F, with F at 0.46 Å and Cr at 0.81 Å beneath it as cut", "half a plane of F, with F at 0.92 Å, F at 1.38 Å and Al at 1.64 Å beneath it as cut"]}, "method": {"name": "r²SCAN+U (U = 1 eV on Cr) on a slab", "program": "dft"}, "notes": ["The cut leaves half of one plane on each side, and a face that ends in a whole plane can have very different values.", "The cut breaks 6.4 In–F (2.58 to 2.89 Å), 3.8 Cr–F (2.01 to 2.37 Å) and 1.3 Al–F (1.83 Å) bonds per nm², for the two new faces together.", "The slab's two sides differ, so its energy and stress are their means, and any pair of numbers is in the order of the terminations.", "With a U, the d or f electrons at a face may have several states, and no other was sought.", "The slab is bare and stoichiometric. A learned potential (PET-OMat) chose its cut.", "The remaining notes are on the crystal's structure and ground state.", "In our tests on five chlorides and bromides, the gap in r²SCAN with a U was up to 1.5 eV too narrow. We have tested no fluoride, whose gap may be several eV too narrow.", "r²SCAN+U can choose the wrong magnetic order, or give one to a crystal that really has none."], "caution": "Some of these results are doubtful; see the notes after them.", "structure": {"cell": {"a": 5.537, "b": 8.86, "c": 5.88, "beta": 91.19}, "sites": [["In", "2a", 0, 0, 0], ["Al", "2b", 0, 0.3226, 0.5], ["Cr", "2b", 0, 0.6607, 0.5], ["F", "4c", 0.1165, 0.4801, 0.6758], ["F", "4c", 0.1304, 0.189, 0.6928], ["F", "4c", 0.2144, 0.816, 0.6516]], "relaxed_in": "r²SCAN+U (U = 1 eV on Cr)", "starting_structure": "a calculated one from the Alexandria database", "slab": {"atoms": 90, "thickness_A": 18.5, "surface_cell": {"a": 5.22, "b": 14.93, "gamma": 88.0}}}, "values": {"mean_surface_energy_J_per_m2": null, "ionisation_energy_eV": null, "electron_affinity_eV": null}, "ground_state": {"method": "r²SCAN+U", "program": "dft", "energy_above_hull_meV_per_atom": 105, "magnetic_order": "ferromagnetic", "kind_of_order_is_decided_in_this_method": false}, "notes_on_the_results": {"notes": ["As cut, the slab has an electric field inside, from a polar cut or from charge that passes between its sides, and it wasn't relaxed. Another termination of this face needn't have one. Such a field tilts a slab's levels, and makes its energy depend on its thickness. So its figures are unreliable, and none is given as a value.", "The remaining notes are on the crystal's structure and ground state.", "The magnetic order is undecided, since the lowest states are too close to rank with confidence.", "The gap depends on the order: in r²SCAN+U and on the same k-points, another state, with opposed spins and no net moment, has a gap that is 0.07 eV wider."], "on_the_method": {"known_error": "None applies, since it gives no value."}}, "run_times": {"this_property": ["The learned potential PET-OMat, first guess at the structure, which DFT may not use (9 atoms): 8 s on 4 vCPUs (Intel Xeon).", "The learned potential PET-OMat, screening and relaxations of candidate slabs, 5 runs (at most 96 atoms): from 74 s (1 face) to 6.4 min (14 faces) on 16 vCPUs (AMD EPYC), summing to 13 min.", "r²SCAN+U relaxation in a fixed cell, 4 runs (spin-polarised): from 18 s (9 atoms, 108 k-points, 5 steps) to 2.3 min (54 atoms, 6 k-points, cell with vacuum, 14 steps) on 16 vCPUs (AMD EPYC), summing to 3.9 min.", "r²SCAN+U single point, 20 runs (spin-polarised): from 17 s (18 atoms, 60 k-points) to 14 min (90 atoms, 44 k-points, cell with vacuum) on 16 vCPUs, summing to 69 min.", "r²SCAN+U single point, 4 runs (9 atoms, spin-polarised): from 22 s (108 k-points) to 25 s (84 k-points) on 4 vCPUs (Intel Xeon), summing to 96 s.", "r²SCAN+U single point with band energies (9 atoms, 48 k-points, bands at 1 k-point, spin-polarised): 9 s on 4 vCPUs (AMD EPYC).", "HSE06 single point with band energies (9 atoms, 48 k-points, bands at 2 k-points, spin-polarised): 36 s on 16 vCPUs (Intel Xeon).", "Together these used 23 vCPU-hours.", "These runs were for 7 cuts of its faces together."]}}